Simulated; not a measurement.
{"material": "W(110) on Nb₂C(0001) (anti-CdI₂ structure)", "family": "metal films on conducting carbides and nitrides", "design": {"metal": "W(110)", "substrate": "Nb2C(0001)"}, "interface": "W(110) on Nb₂C(0001) (anti-CdI₂ structure)", "metal_structure": "bcc", "model": "A clean film on a clean face, at 0 K. It is strained to a common cell with at least six of its atoms to a layer, and never to a smaller one or a multiple of that, even where the two lattices match, so it usually meets the face at many different sites. The work of adhesion is the work to part them, or twice the metal's surface energy if that is less. The contact angle follows from it by the Young–Dupré equation.", "method": "r²SCAN+rVV10 with PAW at 450 eV, in the DFT code. The learned potential PET-MAD searched for the face's reconstruction and the film's placing, and DFT relaxed the lowest that it found, with the ceramic's lower half held and the film's outer layers rigid. There is no dipole correction. Each material's crystal and surface energy, and an insulator's band edges, were calculated once beforehand, and aren't among this design's timed runs.", "check_against_measurements": {"summary": "The work of adhesion was compared with published wetting, mostly read at second hand (Samsonov 1980, Xiao 1996, Nicholas 1998, Frage 2002, and others). Nearly all is of liquid drops, whose works were divided by 0.78, the median ratio of the liquids' measured tensions to the calculated surface energies. Only six pairs on these crystals were scored, too few for a verdict. Changes between Ag, Cu, Co and Ni on TiN were 0.89 J/m² off, against 1.68 for predicting none. The one change of substrate was 2.7 J/m² off, against a single doubtful angle for Co on ZrN, so the least change is supported only for a change of metal. On TiN and TiC, Ag, Cu, Co and Sn came out 0.5 to 1.2 J/m² too high. Pairs that reacted in the laboratory or were disputed were left out, though some are allowed here, such as Co on TiC. The angle was not scored, and the height is unchecked. Those six are all on the rock salt structure. Two that were found later, Cu on Mo₂C and Ag on Ti₂SnC, were missed by 0.1 and 0.2 J/m². The second was calculated to wet fully, so its value is just twice silver's surface energy. The other structures are unchecked, as are films of Sb, Bi and compounds.", "properties": {"work of adhesion": {"bar": "missed, with an error in a change of 1.30 J/m² where at most 0.45 was allowed, on 4 independent changes where 8 were needed", "least_change_taken_as_resolved": "1.5 J/m²"}}}, "work_of_adhesion_J_per_m2": 5.67, "work_to_part_J_per_m2": 5.67, "work_to_part_before_sides_relax_J_per_m2": 5.9, "work_to_part_by_PET_MAD_J_per_m2": 5.3, "given_back_as_sides_relax_J_per_m2": {"film": 0.1, "ceramic": 0.13}, "contact_angle_degrees": 63, "metal_surface_energy_J_per_m2": 3.91, "ceramic_surface_energy_mean_of_both_faces_J_per_m2": 2.88, "first_layer_above_highest_ceramic_atom_angstrom": 2.41, "first_layer_to_nearest_ceramic_atom": {"W–Nb": {"least_angstrom": 2.64, "mean_angstrom": 2.75, "film_atoms": 6, "film_atoms_near_the_least": 6, "near_means_within_angstrom": 0.35}, "W–C": {"least_angstrom": 3.76, "mean_angstrom": 3.88, "film_atoms": 6, "film_atoms_near_the_least": 6, "near_means_within_angstrom": 0.35}}, "in_the_top_angstrom_of_a_cell_of_the_bare_face": "1 Nb", "area_angstrom2": 42.3, "film_principal_strains": [0.0095, -0.0108], "angle_as_laid_between_film_shortest_in_plane_bond_and_face_shortest_repeat_degrees": 19.1, "k_mesh": [5, 3, 1], "crystals": ["Nb₂C is indexed in P-3m1, with a = 3.127 Å, c = 4.972 Å, as DFT relaxed it. It started from the Materials Project's entry mp-2318, which PET-MAD relaxed first."], "structure_relaxed_by_PET_MAD": {"cell_angstrom": [[-0.0, 5.416, 0.0], [-7.817, -2.708, 0.0], [0.0, 0.0, 27.662]], "elements": ["Nb", "Nb", "Nb", "Nb", "Nb", "C", "C", "C", "C", "C", "Nb", "Nb", "Nb", "Nb", "Nb", "Nb", "Nb", "Nb", "Nb", "Nb", "C", "C", "C", "C", "C", "Nb", "Nb", "Nb", "Nb", "Nb", "W", "W", "W", "W", "W", "W", "W", "W", "W", "W", "W", "W", "W", "W", "W", "W", "W", "W", "W", "W", "W", "W", "W", "W"], "positions_angstrom": [[-4.69, 0.903, 5.5], [-1.564, 0.903, 5.5], [-3.127, 3.611, 5.5], [-6.254, -1.805, 5.5], [-0.0, 3.611, 5.5], [-6.254, 0.0, 6.696], [-3.127, 0.0, 6.696], [-4.69, 2.708, 6.696], [-7.817, -2.708, 6.696], [-1.563, 2.708, 6.696], [-6.254, 1.805, 7.938], [-3.127, 1.805, 7.938], [-4.69, -0.903, 7.938], [0.0, 1.805, 7.938], [-1.564, 4.513, 7.938], [-4.687, 0.907, 10.465], [-1.57, 0.928, 10.49], [-3.12, 3.622, 10.465], [-6.268, -1.795, 10.474], [0.009, 3.634, 10.477], [-6.272, -0.006, 11.705], [-3.152, 0.006, 11.719], [-4.674, 2.703, 11.664], [-7.781, -2.692, 11.731], [-1.576, 2.761, 11.706], [-6.164, 1.776, 12.968], [-3.123, 1.824, 13.016], [-4.725, -0.942, 12.918], [-7.892, -0.865, 12.981], [-1.547, 4.599, 12.938], [-12.166, 2.819, 15.423], [-9.559, 3.628, 15.425], [-14.684, 1.858, 15.467], [-12.18, 5.503, 15.429], [-9.565, 6.3, 15.457], [-14.876, 4.585, 15.481], [-13.47, 3.676, 17.699], [-10.873, 4.56, 17.683], [-8.266, 5.451, 17.704], [-13.465, 0.962, 17.688], [-10.868, 1.856, 17.696], [-8.271, 2.755, 17.693], [-12.172, 2.757, 19.926], [-9.567, 3.66, 19.926], [-14.778, 1.854, 19.926], [-12.172, 5.465, 19.926], [-9.567, 6.368, 19.926], [-14.778, 4.562, 19.926], [-13.475, 3.66, 22.162], [-10.87, 4.562, 22.162], [-8.264, 5.465, 22.162], [-13.475, 0.952, 22.162], [-10.87, 1.854, 22.162], [-8.264, 2.757, 22.162]]}, "structure_relaxed_by_DFT": {"cell_angstrom": [[-0.0, 5.416, 0.0], [-7.817, -2.708, 0.0], [0.0, 0.0, 27.662]], "elements": ["Nb", "Nb", "Nb", "Nb", "Nb", "C", "C", "C", "C", "C", "Nb", "Nb", "Nb", "Nb", "Nb", "Nb", "Nb", "Nb", "Nb", "Nb", "C", "C", "C", "C", "C", "Nb", "Nb", "Nb", "Nb", "Nb", "W", "W", "W", "W", "W", "W", "W", "W", "W", "W", "W", "W", "W", "W", "W", "W", "W", "W", "W", "W", "W", "W", "W", "W"], "positions_angstrom": [[-4.69, 0.903, 5.5], [-1.564, 0.903, 5.5], [-3.127, 3.611, 5.5], [-6.254, -1.805, 5.5], [-0.0, 3.611, 5.5], [-6.254, 0.0, 6.696], [-3.127, 0.0, 6.696], [-4.69, 2.708, 6.696], [-7.817, -2.708, 6.696], [-1.563, 2.708, 6.696], [-6.254, 1.805, 7.938], [-3.127, 1.805, 7.938], [-4.69, -0.903, 7.938], [0.0, 1.805, 7.938], [-1.564, 4.513, 7.938], [-4.695, 0.876, 10.426], [-1.579, 0.892, 10.436], [-3.13, 3.593, 10.419], [-6.276, -1.833, 10.429], [-0.001, 3.599, 10.435], [-6.278, -0.044, 11.644], [-3.165, -0.026, 11.667], [-4.677, 2.675, 11.62], [-7.793, -2.718, 11.684], [-1.586, 2.731, 11.651], [-6.159, 1.727, 12.923], [-3.123, 1.799, 12.961], [-4.734, -0.976, 12.887], [-7.898, -0.898, 12.926], [-1.562, 4.575, 12.902], [-12.156, 2.831, 15.353], [-9.542, 3.62, 15.362], [-14.691, 1.872, 15.387], [-12.169, 5.514, 15.362], [-9.556, 6.301, 15.386], [-14.848, 4.598, 15.405], [-13.46, 3.684, 17.612], [-10.865, 4.568, 17.599], [-8.262, 5.461, 17.616], [-13.461, 0.971, 17.6], [-10.861, 1.865, 17.618], [-8.258, 2.765, 17.611], [-12.164, 2.767, 19.845], [-9.558, 3.67, 19.845], [-14.77, 1.865, 19.845], [-12.164, 5.475, 19.845], [-9.558, 6.378, 19.845], [-14.77, 4.573, 19.845], [-13.467, 3.67, 22.08], [-10.861, 4.573, 22.08], [-8.256, 5.475, 22.08], [-13.467, 0.962, 22.08], [-10.861, 1.865, 22.08], [-8.256, 2.767, 22.08]]}, "run_times": ["search of a film's placings with PET-MAD (54 atoms): 32 s on 16 vCPUs (AMD EPYC).", "r²SCAN+rVV10 relaxation of a slab, 5 runs (24 to 54 atoms): 17 to 89 s each on 16 vCPUs (AMD EPYC, Intel Xeon)."]}